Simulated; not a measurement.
{"material": "amorphous SiO₂/largely crystalline HfO₂ with an oxide layer of V, at 3.6×10¹⁴ cations/cm²", "family": "thinner and thicker dipole layers between amorphous silica and largely crystalline hafnia", "design": {"dopant": "V", "codopant": null, "share": 50, "cations": 4}, "added_cations_1e14_per_cm2": {"V": 3.63}, "method": "Learned potentials made this structure. NEP89 quenched the two films, and PET-MAD relaxed them, and then, with every mass set to 25 u, melted the middle of the stack at 5000 K, held it at 3200 K for 4.5 ps, cooled it to 1400 K in 9 ps and then to 100 K, and relaxed it. r²SCAN at 500 eV (PAW, Γ point, dipole correction) then relaxed it for up to 12 steps, towards 0.12 eV/Å. Atoms tagged 0 stayed where the potentials put them, and those tagged 2 moved as one body. The undoped stacks' and crystalline oxides' values were calculated beforehand in the DFT code, with the same PAW files. A threshold shift is the vacuum step of a blank, which is the same stack with a layer of HfO₂, less this stack's. The blank's layer has as many cations as this one. What HSE06 adds to the blank is taken from a blank with eight. No cell was tested for whether bonds still join the silica to the hafnia.", "check_against_measurements": "At this dose the method failed its check. With La, Al and Y, mean shifts from the blank were 0.165 V off, where predicting no shift gives 0.166, though the three came out in the measured order. From the stack with no layer, which wasn't the check's zero, they were 0.05 V off. The measured values were interpolated or scaled from other doses, and the other elements and quantities are unchecked at this one. No measured shift was compared for V.", "limits": "There is no silicon channel, gate metal or fixed charge, and the layer was put at the interface by hand. The potentials have no explicit long-range electrostatics. PET-MAD's energies favour large dipoles more than r²SCAN's do, so it probably exaggerates differences between layers. The slab's free faces can set its gap. The melt's height is fixed by an assumed volume for each oxide, which the added thickness mostly repeats.", "note": "This is one small glass. Its step scatters from glass to glass by 0.6 to 1.2 V, depending on the layer, so only the mean of many is a prediction. A state's shares are as the DFT code divides it among the atoms, and another division would give other shares.", "zero_of_the_shifts": "The blank only adds HfO₂ to HfO₂, which should shift nothing, yet its vacuum step lies 0.21 ± 0.05 V from that of the stack with no layer, for an unknown cause. So the zero of these shifts is unsure by about that much, and those from the blank were mostly more negative than the measured ones. This layer's mean shift is negative from the blank and positive from the stack with no layer, so the calculation doesn't show which way it moves a threshold.", "threshold_shift_of_all_cells_V": {"mean": -0.183, "standard_error": 0.064, "cells": 127, "mean_from_the_stack_with_no_layer": 0.032}, "r2SCAN": {"vacuum_step_hafnia_less_silica_eV": -1.964, "slab_gap_eV": 2.103, "highest_filled_state_shares": {"O": 0.95, "Si": 0.0, "Hf": 0.03, "V": 0.02}, "lowest_empty_state_shares": {"O": 0.24, "Si": 0.0, "Hf": 0.03, "V": 0.73}, "threshold_shift_V": 0.145, "largest_force_left_eV_per_angstrom": 0.169, "dopants": {"V": {"effective_coordination_number": 3.85, "oxygen_bond_angstrom": 1.741, "share_of_its_oxygens_on_Si": 0.07, "share_of_its_oxygens_on_Hf": 0.8}}, "Si_O_Si_bridges": 47, "oxygens_on_one_Si": 2, "O_O_bonds": 0}, "structure_from_the_learned_potentials": {"cell_angstrom": [10.5, 10.5, 28.0], "elements": "O O O Si O O Si Si O O O O O O Si O O Si Si O O O Si O O Si Si Si Si O O O Si Si O O O O O O O O O Si O Si O O O O O O Si Si Si O Si O Si O Si O O Si O Si Si O O O O O O O Hf Hf O O O Hf O O O Hf O Hf Hf O O O O Hf O Hf O O Hf O Hf O Hf O O Hf O Hf O O O O O O Hf O O O O Hf Hf Hf O O O O O Hf O Hf O O O Hf Hf Hf O O Hf O Hf O O O O O O O O O O O V O O O V V O V", "tags": "01010100010011000111100111110000001010000111001100110011100000001111001121211112211112222111111121111222212212222111221122211112121121122122112111111111111111", "positions_angstrom": [[1.491, 1.993, 8.63], [2.372, 4.133, 10.349], [9.067, 2.102, 5.124], [4.927, 9.103, 11.395], [9.126, 8.83, 7.282], [2.574, 6.171, 11.941], [10.117, 4.784, 8.006], [3.852, 3.66, 6.293], [1.049, 8.034, 7.349], [5.074, 8.35, 9.98], [8.272, 7.332, 5.282], [5.706, 0.946, 7.851], [7.472, 2.159, 9.519], [0.287, 10.145, 8.804], [5.2, 6.271, 6.908], [8.322, 10.027, 5.087], [3.523, 3.583, 7.853], [0.744, 0.935, 9.632], [2.138, 4.633, 11.908], [0.543, 4.412, 12.09], [8.923, 8.984, 11.509], [2.605, 4.09, 5.381], [10.39, 8.672, 8.284], [1.82, 0.458, 10.766], [9.342, 6.305, 11.558], [8.497, 2.138, 10.792], [7.642, 9.927, 11.234], [9.752, 4.773, 11.169], [1.323, 4.971, 5.756], [8.034, 4.657, 5.478], [4.728, 7.453, 5.902], [4.507, 6.543, 8.355], [7.152, 0.854, 8.602], [3.943, 8.838, 6.198], [2.554, 7.758, 9.868], [4.949, 4.838, 6.204], [10.147, 4.746, 9.591], [9.481, 3.463, 7.302], [6.614, 1.457, 5.406], [8.233, 0.871, 7.383], [0.058, 4.29, 5.016], [7.335, 10.078, 9.615], [2.935, 4.193, 13.31], [3.898, 7.884, 8.986], [1.112, 4.947, 7.384], [1.286, 8.006, 5.736], [9.984, 1.671, 10.319], [3.7, 2.13, 10.128], [4.82, 10.1, 5.771], [6.773, 6.34, 7.169], [8.574, 3.672, 11.338], [10.083, 7.72, 9.533], [9.26, 3.594, 5.685], [5.319, 1.043, 6.261], [2.736, 3.016, 9.172], [4.544, 0.123, 11.154], [3.254, 1.065, 11.27], [9.29, 6.03, 7.367], [9.034, 8.709, 5.657], [0.013, 8.662, 5.008], [8.076, 6.075, 6.285], [2.578, 8.879, 5.348], [1.52, 6.485, 5.259], [8.101, 0.973, 5.76], [6.418, 9.171, 12.02], [2.386, 7.678, 11.482], [9.915, 7.776, 11.142], [0.863, 8.11, 11.829], [3.565, 8.89, 7.777], [4.25, 2.17, 5.865], [3.091, 1.388, 12.852], [7.921, 0.944, 11.761], [6.827, 5.375, 22.286], [0.243, 1.904, 20.362], [4.115, 5.612, 22.386], [4.062, 8.618, 18.714], [0.097, 2.668, 17.766], [9.409, 8.514, 14.73], [8.532, 2.838, 16.003], [4.232, 1.709, 22.425], [8.139, 0.26, 22.428], [3.235, 9.493, 20.334], [7.558, 3.868, 19.162], [9.342, 9.341, 18.703], [4.51, 2.978, 15.114], [6.897, 7.302, 21.599], [1.333, 3.568, 20.816], [5.194, 7.325, 22.818], [10.413, 3.492, 22.405], [2.504, 1.322, 18.899], [0.628, 3.668, 15.257], [3.168, 0.69, 14.716], [3.779, 7.13, 17.034], [6.339, 10.105, 16.708], [8.189, 1.204, 19.933], [1.972, 4.374, 18.905], [9.49, 9.082, 22.221], [2.876, 6.943, 19.458], [3.82, 5.298, 18.487], [2.718, 9.509, 17.557], [8.381, 2.305, 17.963], [7.956, 8.06, 22.992], [8.242, 6.185, 20.454], [9.105, 5.112, 21.979], [5.622, 1.959, 20.992], [0.859, 4.445, 17.103], [2.646, 2.119, 21.343], [4.826, 5.399, 20.571], [9.33, 0.527, 17.525], [2.261, 5.025, 21.822], [2.91, 0.001, 22.585], [8.414, 9.016, 20.51], [6.317, 3.881, 20.837], [8.208, 9.027, 16.918], [0.897, 6.475, 16.212], [0.241, 8.94, 16.859], [10.188, 6.772, 22.465], [4.105, 8.939, 22.055], [2.106, 8.177, 16.247], [1.01, 0.86, 17.576], [4.562, 3.659, 22.9], [5.423, 0.02, 22.545], [7.95, 3.299, 21.884], [4.606, 3.393, 18.65], [9.291, 7.361, 18.421], [7.854, 5.766, 18.448], [0.08, 0.761, 15.37], [9.317, 1.804, 21.762], [3.642, 8.465, 12.189], [0.138, 0.354, 22.372], [9.434, 5.145, 17.309], [4.155, 1.664, 17.82], [6.759, 0.119, 20.919], [9.503, 7.212, 16.392], [6.696, 1.466, 17.442], [2.808, 7.352, 22.281], [1.619, 0.223, 20.852], [5.078, 0.021, 18.573], [1.225, 6.83, 21.074], [5.73, 8.773, 20.652], [0.579, 10.104, 19.152], [0.02, 5.195, 20.471], [0.767, 8.798, 21.188], [5.867, 8.353, 17.716], [2.94, 4.626, 16.495], [2.447, 9.366, 14.747], [2.519, 1.616, 16.363], [4.956, 5.684, 15.172], [4.77, 0.393, 15.801], [9.469, 2.452, 13.468], [5.733, 6.993, 16.292], [7.791, 0.158, 15.111], [7.483, 6.524, 16.39], [5.826, 5.868, 18.139], [9.221, 9.988, 15.584], [9.883, 2.478, 14.986], [5.82, 8.288, 15.301], [3.772, 4.398, 14.919]]}, "structure_after_r2SCAN": {"cell_angstrom": [10.5, 10.5, 28.0], "elements": "O O O Si O O Si Si O O O O O O Si O O Si Si O O O Si O O Si Si Si Si O O O Si Si O O O O O O O O O Si O Si O O O O O O Si Si Si O Si O Si O Si O O Si O Si Si O O O O O O O Hf Hf O O O Hf O O O Hf O Hf Hf O O O O Hf O Hf O O Hf O Hf O Hf O O Hf O Hf O O O O O O Hf O O O O Hf Hf Hf O O O O O Hf O Hf O O O Hf Hf Hf O O Hf O Hf O O O O O O O O O O O V O O O V V O V", "tags": "01010100010011000111100111110000001010000111001100110011100000001111001121211112211112222111111121111222212212222111221122211112121121122122112111111111111111", "positions_angstrom": [[1.491, 1.993, 8.63], [2.286, 4.277, 10.189], [9.067, 2.102, 5.124], [4.891, 9.134, 11.252], [9.126, 8.83, 7.282], [2.621, 6.158, 12.035], [10.117, 4.784, 8.006], [3.852, 3.66, 6.293], [1.049, 8.034, 7.349], [5.101, 8.16, 10.012], [8.272, 7.332, 5.282], [5.706, 0.946, 7.851], [7.422, 2.178, 9.513], [0.293, 10.146, 8.764], [5.2, 6.271, 6.908], [8.322, 10.027, 5.087], [3.523, 3.583, 7.853], [0.685, 0.953, 9.582], [2.132, 4.625, 11.786], [0.533, 4.488, 12.05], [8.856, 9.001, 11.524], [2.605, 4.09, 5.381], [10.39, 8.672, 8.284], [1.73, 0.501, 10.742], [9.264, 6.321, 11.544], [8.459, 2.156, 10.784], [7.59, 9.962, 11.218], [9.714, 4.802, 11.154], [1.323, 4.971, 5.756], [8.034, 4.657, 5.478], [4.728, 7.453, 5.902], [4.507, 6.543, 8.355], [7.152, 0.854, 8.602], [3.943, 8.838, 6.198], [2.561, 7.727, 9.904], [4.949, 4.838, 6.204], [10.102, 4.754, 9.586], [9.481, 3.463, 7.302], [6.614, 1.457, 5.406], [8.233, 0.871, 7.383], [0.058, 4.29, 5.016], [7.329, 10.066, 9.595], [2.962, 3.816, 12.962], [3.885, 7.86, 8.984], [1.112, 4.947, 7.384], [1.286, 8.006, 5.736], [9.888, 1.671, 10.185], [3.626, 2.265, 10.197], [4.82, 10.1, 5.771], [6.773, 6.34, 7.169], [8.562, 3.68, 11.366], [10.044, 7.746, 9.541], [9.26, 3.594, 5.685], [5.319, 1.043, 6.261], [2.69, 3.066, 9.142], [4.414, 0.007, 10.598], [3.241, 0.993, 11.096], [9.29, 6.03, 7.367], [9.034, 8.709, 5.657], [0.013, 8.662, 5.008], [8.076, 6.075, 6.285], [2.578, 8.879, 5.348], [1.52, 6.485, 5.259], [8.101, 0.973, 5.76], [6.299, 9.321, 11.997], [2.359, 7.657, 11.519], [9.853, 7.79, 11.142], [0.822, 8.079, 11.804], [3.565, 8.89, 7.777], [4.25, 2.17, 5.865], [3.266, 0.991, 12.707], [7.811, 0.981, 11.726], [6.579, 4.719, 21.695], [0.002, 1.244, 19.768], [3.867, 4.956, 21.795], [3.911, 8.072, 18.135], [-0.053, 1.98, 17.193], [9.312, 7.849, 14.182], [8.519, 2.136, 15.296], [3.984, 1.053, 21.834], [7.891, -0.396, 21.837], [3.025, 8.897, 19.738], [7.344, 3.167, 18.571], [9.17, 8.678, 18.114], [4.464, 2.4, 15.095], [6.649, 6.646, 21.008], [1.085, 2.912, 20.226], [4.946, 6.669, 22.228], [10.165, 2.836, 21.814], [2.386, 0.759, 18.238], [0.673, 2.996, 14.805], [2.986, -0.281, 14.166], [3.672, 6.525, 16.537], [6.235, 9.496, 16.085], [7.949, 0.526, 19.316], [1.78, 3.754, 18.391], [9.242, 8.426, 21.63], [2.619, 6.354, 18.868], [3.652, 4.716, 17.99], [2.526, 8.875, 16.975], [8.237, 1.683, 17.302], [7.708, 7.404, 22.401], [7.994, 5.529, 19.864], [8.858, 4.456, 21.388], [5.374, 1.302, 20.401], [0.662, 3.804, 16.636], [2.398, 1.462, 20.752], [4.578, 4.743, 19.98], [9.15, -0.136, 16.914], [2.013, 4.368, 21.232], [2.662, -0.655, 21.994], [8.166, 8.36, 19.919], [6.069, 3.224, 20.246], [8.053, 8.358, 16.317], [0.645, 5.756, 15.73], [0.035, 8.235, 16.352], [9.941, 6.116, 21.874], [3.857, 8.283, 21.464], [1.885, 7.393, 15.82], [0.927, 0.19, 16.994], [4.315, 3.003, 22.309], [5.175, -0.636, 21.954], [7.702, 2.643, 21.293], [4.445, 2.799, 18.114], [9.096, 6.681, 17.854], [7.667, 5.074, 17.897], [0.037, 0.042, 14.82], [9.069, 1.148, 21.171], [3.583, 8.625, 12.153], [-0.11, -0.302, 21.782], [9.205, 4.375, 16.778], [4.064, 1.137, 17.13], [6.511, -0.537, 20.328], [9.27, 6.53, 15.818], [6.526, 0.9, 16.736], [2.56, 6.696, 21.69], [1.371, -0.434, 20.261], [4.933, -0.552, 17.924], [0.977, 6.173, 20.483], [5.482, 8.117, 20.061], [0.408, 9.457, 18.559], [-0.244, 4.533, 19.869], [0.519, 8.142, 20.597], [5.738, 7.772, 17.151], [2.768, 4.116, 16.044], [2.134, 8.412, 14.246], [2.434, 0.827, 15.717], [4.882, 5.043, 14.759], [4.662, -0.436, 15.09], [9.83, 1.903, 12.854], [5.591, 6.416, 15.81], [7.724, -0.49, 14.51], [7.315, 5.841, 15.876], [5.652, 5.276, 17.664], [9.128, 9.324, 15.036], [9.972, 1.811, 14.43], [5.756, 7.609, 14.718], [3.724, 3.777, 14.614]]}, "run_times": ["melt and quench of 2 cells with the learned potential PET-MAD, 64 runs (158 atoms): 4,164 to 5,514 s each on 4 vCPUs (AMD EPYC).", "r²SCAN relaxation, 128 runs (158 atoms): 107 to 878 s each on 16 vCPUs (AMD EPYC, Intel Xeon).", "HSE06 single point, 4 runs (158 atoms): 490 to 1,251 s each on 16 vCPUs (AMD EPYC, Intel Xeon)."]}